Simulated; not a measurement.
{"formula": "La3Fe2C6", "space_group": "P2_1/m", "property": "electric field gradients and quadrupole couplings", "method": {"name": "r²SCAN", "program": "dft", "known_error": "In our tests on 74 crystals, none a known magnet or with a U, 83 quadrupole couplings lay typically 10% from the measured ones, but small ones can be far off, and in four salts with nearly degenerate d orbitals Fe's Mössbauer splittings were mostly 1.6 to 3 times too large."}, "notes": ["The gradients are for atoms at rest. Vzz is the tensor's principal value of largest size. A coupling is the size of eQVzz/h, for the isotope's tabulated quadrupole moment Q (Stone, IAEA, INDC(NDS)-0833, 2021). A site's number counts its element's sites in the structure's order.", "The gradients are those of the magnetic state, whose order, uneven filling of the orbitals or slight distortion can give a site a gradient or an asymmetry that the structure's symmetry forbids. Where it makes a site's atoms differ, the largest is given. An NQR line leaves out the hyperfine field of that order, which would split it.", "The remaining notes are on the crystal's structure and ground state.", "r²SCAN puts the magnetic metals Cr, Fe and Co too low in energy beside many of their compounds, so one that has been made can seem unstable, most of all where that element is among its competing phases.", "r²SCAN can give a metal moments that are too large, or that the real one lacks, and can choose the wrong order."], "caution": "Some of these results are doubtful; see the notes after them.", "values": {"sites": {"La1": {"Vzz_1e21_V_per_m2": -4.56, "asymmetry": 0.54, "Vzz_axis": "along b", "isotope": "139La", "quadrupole_coupling_size_MHz": 22.7, "highest_NQR_line_MHz": 4.72}, "La2": {"Vzz_1e21_V_per_m2": 7.34, "asymmetry": 0.6, "Vzz_axis": "at 64° to its shortest bond (to C)", "isotope": "139La", "quadrupole_coupling_size_MHz": 36.6, "highest_NQR_line_MHz": 7.54}, "La3": {"Vzz_1e21_V_per_m2": -3.94, "asymmetry": 0.93, "Vzz_axis": "along b (towards a neighbouring C)", "isotope": "139La", "quadrupole_coupling_size_MHz": 19.6, "highest_NQR_line_MHz": 3.81}, "Fe1": {"Vzz_1e21_V_per_m2": 5.33, "asymmetry": 0.57}, "Fe2": {"Vzz_1e21_V_per_m2": 3.84, "asymmetry": 0.69}, "C1": {"Vzz_1e21_V_per_m2": -2.65, "asymmetry": 0.13}, "C2": {"Vzz_1e21_V_per_m2": -3.92, "asymmetry": 0.15}, "C3": {"Vzz_1e21_V_per_m2": -3.72, "asymmetry": 0.22}, "C4": {"Vzz_1e21_V_per_m2": -2.56, "asymmetry": 0.3}, "C5": {"Vzz_1e21_V_per_m2": -4.09, "asymmetry": 0.14}, "C6": {"Vzz_1e21_V_per_m2": -3.17, "asymmetry": 0.73}}}, "structure": {"cell": {"a": 8.216, "b": 5.305, "c": 8.54, "beta": 117.49}, "sites": [["La", "2e", 0.0599, 0.25, 0.3856], ["La", "2e", 0.3078, 0.25, 0.9184], ["La", "2e", 0.6291, 0.25, 0.6948], ["Fe", "2a", 0, 0, 0], ["Fe", "2e", 0.6446, 0.25, 0.3139], ["C", "2e", 0.2191, 0.25, 0.1769], ["C", "2e", 0.4037, 0.25, 0.2615], ["C", "2e", 0.7102, 0.25, 0.1398], ["C", "2e", 0.8002, 0.25, 0.0419], ["C", "2e", 0.8275, 0.25, 0.5319], ["C", "2e", 0.9693, 0.25, 0.694]], "relaxed_in": "r²SCAN", "starting_structure": "a guess, made by putting other elements into a known structure and scaling its cell"}, "ground_state": {"method": "r²SCAN", "program": "dft", "energy_above_hull_meV_per_atom": 48, "magnetic_order": "ferromagnetic", "kind_of_order_is_decided_in_this_method": false}, "notes_on_the_results": {"notes": ["At Fe1, Fe2, C1, C2, C3, C4, C5 and C6, a coarser mesh of k-points may change the gradient by up to a quarter, or by 0.04 × 10²¹ V/m² where it is small.", "Where the asymmetry is near 1, Vzz's sign and axis say little.", "The remaining notes are on the crystal's structure and ground state.", "The crystal's relaxation began in space group P6_3/m with 22 atoms in the primitive cell, and didn't keep that symmetry.", "The magnetic order is undecided, since an order that lay near or below parallel spins in rougher runs has no final run on this structure."]}, "run_times": {"this_property": ["r²SCAN single point with electric field gradients, 2 runs (44 atoms, spin-polarised): 2.1 min (80 k-points) and 3.3 min (160 k-points) on 16 vCPUs (AMD EPYC)."]}}